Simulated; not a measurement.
{"formula": "Y6IrI10", "space_group": "P-1", "property": "orbital make-up of the electronic states", "method": {"name": "r²SCAN+rVV10, with Löwdin's projections of the states", "program": "our DFT code", "known_error": "In our tests on 61 crystals, our DFT code and VASP agreed within 0.05 eV on a centre and 1 point on a share nine times in ten, but another choice of orbitals often changes a share by 10 to 60% of itself, and typically moves a centre by 0.1 eV, or by 0.3 for an early metal's d and 0.7 for a metal's p."}, "notes": ["Our DFT code projects the states on free atoms' orbitals, made orthogonal by Löwdin's method, and our own script averages over energy, so counts and shares are approximate.", "A shell's centre is the mean energy of the middle 80% of its filled states, over all its element's atoms, and its marks are the means around their 10% and 90% points. Its count includes its share of the bonds, so a formally empty shell has one too.", "Energies are from the valence-band top, and states are counted down to −12 eV, or −17 for Y 4d and I 5p. A shell may have gaps between its marks, so its centre is a mean and needn't be a level. Weight in a distant band can pull a mark far out, and the centre too.", "The shares of the highest filled and the lowest empty state are means over any states that are degenerate with them. Those within 0.3 eV can differ, since a flatter band nearby can outweigh that state.", "The rest of the states lies in shells that aren't named, such as most elements' outer s, or in no orbital, as between the atoms. Most metals' empty p shells aren't projected on, so their neighbours' counts and shares take in part of that weight.", "The d shell of Y is wide enough to take in part of the neighbours' states, so its weight in the filled states can be too high.", "These states are calculated without spin–orbit coupling, which would split I 5p and Ir 5d.", "The remaining notes are on the crystal's structure and ground state.", "r²SCAN+rVV10 can choose the wrong magnetic order, or give one to a crystal that really has none."], "caution": "The crystal's structure or ground state is in some doubt; see the notes after the results.", "values": {"filled_shells": {"Y 4d": {"electrons_per_atom": 2.0, "centre_eV": -3.06, "lower_mark_eV": null, "upper_mark_eV": -0.2}, "Ir 5d": {"electrons_per_atom": 7.8, "centre_eV": -2.91, "lower_mark_eV": -3.5, "upper_mark_eV": -2.7}, "I 5p": {"electrons_per_atom": 5.3, "centre_eV": -4.15, "lower_mark_eV": -5.4, "upper_mark_eV": -3.0}}, "shares_within_0.3_eV_of_the_valence_band_top_percent": {"Y 4d": 71, "I 5p": 9, "the rest": 20}, "shares_within_0.3_eV_of_the_conduction_band_bottom_percent": {"Y 4d": 72, "I 5p": 9, "the rest": 18}, "shares_of_the_highest_filled_state_percent": {"Y 4d": 71, "I 5p": 10, "the rest": 19}, "shares_of_the_lowest_empty_state_percent": {"Y 4d": 72, "I 5p": 9, "the rest": 19}, "other_spins_edge_below_the_valence_band_top_eV": 0.09, "other_spins_edge_above_the_conduction_band_bottom_eV": 0.64, "top_and_bottom_have_opposite_spins": false}, "structure": {"cell": {"a": 7.621, "b": 9.524, "c": 9.621, "alpha": 107.77, "beta": 97.2, "gamma": 105.14}, "sites": [["Y", "2i", 0.0294, 0.7171, 0.9163], ["Y", "2i", 0.115, 0.0403, 0.7532], ["Y", "2i", 0.3583, 0.1288, 0.1693], ["Ir", "1a", 0, 0, 0], ["I", "2i", 0.0876, 0.3736, 0.8162], ["I", "2i", 0.209, 0.7316, 0.6428], ["I", "2i", 0.2705, 0.0919, 0.468], ["I", "2i", 0.3615, 0.4615, 0.2771], ["I", "2i", 0.451, 0.8102, 0.0932]], "relaxed_in": "r²SCAN+rVV10", "starting_structure": "a calculated one from the Materials Project"}, "ground_state": {"method": "r²SCAN+rVV10", "program": "our DFT code", "energy_above_hull_meV_per_atom": 0, "magnetic_order": "ferromagnetic", "kind_of_order_is_decided_in_this_method": false}, "notes_on_the_results": {"notes": ["Part of Y 4d lies far down, among the s bands, which pull its lower mark down to −8.4 eV, so that isn't given as a value.", "The remaining notes are on the crystal's structure and ground state.", "The magnetic order is undecided, since a rougher run with opposed spins, which are slight within the atomic spheres, ended near or below parallel spins and wasn't followed up.", "In r²SCAN+rVV10, a gap as narrow as this crystal's is often half the real one, or less."]}, "run_times": {"this_property": ["Our DFT code, r²SCAN+rVV10 single point with density of states (17 atoms, 4×4×4 k-mesh, 392-point k-mesh for the density of states, spin-polarised): 5.4 min on 16 vCPUs (AMD EPYC)."]}}